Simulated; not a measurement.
{"material": "amorphous Hf₈₀Y₁₁Lu₉ oxide", "family": "amorphous high-κ oxides", "design": {"base": "Hf", "second": "Lu", "second_percent": 9, "third": "Y", "third_percent": 11, "fourth": null, "fourth_percent": 0, "nitrogen": 0}, "nominal_atomic_percent": {"Hf": 27.59, "Lu": 3.1, "O": 65.52, "Y": 3.79}, "method": "The learned potential PET-MAD-S 1.6 cooled 6 melts of about 100 atoms (starting temperature 4200 to 4500 K) at 92 to 300 K/ps, with its pressure corrected to DFT's, to 45% of their starting temperature, and then to 300 K in a few ps. r²SCAN+rVV10 then relaxed each glass's atoms and volume at 0 K. Springs kept the hot anions from pairing. So fast a quench leaves more disorder than a real glass has, and the composition may really crystallise or unmix. VASP then calculated the cells in r²SCAN+rVV10 at one k-point, without spin. A cell counts as relaxed if no force is over 0.15 eV/Å. A learned potential proposes how the ions follow a strain or a field, and directions in which it slides are pinned. That can leave one cell's modulus a fifth too high. The moduli are Voigt's averages, an upper bound. Neighbours are counted within 1.32 times the cation's usual distance to its three nearest anions, and their means are over the cations. The mean bond length averages each kind of bond's median. The formation energy is from the elements' crystals and molecules, whose runs had their own cutoff and k-meshes, with no correction. The electrons' responses are plain r²SCAN's. The spectrum is of independent electrons on a finer mesh, with the empty bands raised by HSE06's shift. Tauc's line is fitted where α is 30,000 to 200,000 per cm, and no gap is given where it ends well below the cells' lowest transitions. The index is at 633 nm, from ε∞ in a finite field, with that spectrum's dispersion.", "check_against_measurements": {"summary": "Against measurements on dense films and bulk glasses of oxides and oxynitrides, this method's mean error, and its root-mean-square error in a change, were: density 1% low and 5% (45 cases); Young's modulus 18% low and 21% (29 cases); index 1% high and 3% (34 cases); dielectric constant κ 3% low and 37% (76 cases); Tauc gap 13% low and 23% (31 cases, and 1 with no value). Over amorphous materials of all sorts, they were 1% high and 2% for 50 bond lengths, and 1% high and 13% for 53 coordination numbers. No formation energy or thermal conductivity was compared.", "properties": {"density": {"bar": "met", "least_change_taken_as_resolved": "12%"}, "Young's modulus": {"bar": "missed, with an error in a change of 21% (23% among films), against a bar of 11% and 64% for predicting no change", "least_change_taken_as_resolved": "26%"}, "refractive index": {"bar": "missed, with an error in a change of 4.1% among films, against a bar of 3.5% and 19% for predicting no change", "least_change_taken_as_resolved": "7%"}, "dielectric constant κ": {"bar": "missed, with an error in a change of 37% (45% among films), against a bar of 15% and 90% for predicting no change", "least_change_taken_as_resolved": "57%"}, "Tauc gap": {"bar": "missed, with an error in a change of 23%, against a bar of 9% and 39% for predicting no change", "least_change_taken_as_resolved": "26%"}, "mean bond length": {"bar": "missed, with an error in a change of 2.7% among films, against a bar of 2% and 22% for predicting no change", "least_change_taken_as_resolved": "4%"}, "mean coordination number": {"bar": "missed, with an error in a change of 13% (15% among films), against a bar of 10% and 69% for predicting no change", "least_change_taken_as_resolved": "17%"}}}, "density_g_per_cm3": {"mean": 8.979, "standard_error": 0.103, "cells": 6}, "youngs_modulus_gpa": {"mean": 141.712, "standard_error": 4.95, "cells": 6}, "refractive_index": {"mean": 2.059, "standard_error": 0.012, "cells": 4}, "static_dielectric_constant": {"mean": 18.482, "standard_error": 0.993, "cells": 4}, "tauc_gap_ev": {"mean": 5.625, "standard_error": 0.078, "cells": 4}, "mean_coordination": {"mean": 6.367, "standard_error": 0.06, "cells": 6}, "mean_bond_length_angstrom": {"mean": 2.137, "standard_error": 0.006, "cells": 6}, "formation_energy_ev_per_atom": {"mean": -3.765, "standard_error": 0.005, "cells": 6}, "reuss_lower_bound_on_youngs_modulus_gpa": 129.196, "neighbours": {"Hf": {"O": {"number": 6.315, "median_distance_angstrom": 2.101}}, "Lu": {"O": {"number": 6.368, "median_distance_angstrom": 2.231}}, "O": {"Hf": {"number": 2.651, "median_distance_angstrom": 2.101}, "Lu": {"number": 0.308, "median_distance_angstrom": 2.231}, "Y": {"number": 0.394, "median_distance_angstrom": 2.302}}, "Y": {"O": {"number": 6.739, "median_distance_angstrom": 2.302}}}, "spectrum": {"note": "Near and below the gap it includes the defect states that so fast a quench leaves.", "photon_energy_ev": [4.6, 5.1, 5.6, 6.1, 6.6, 7.1, 7.6, 8.1, 8.6], "epsilon_2": [0.0, 0.006, 0.04, 0.35, 1.344, 2.875, 4.32, 5.159, 5.362]}, "notes_on_the_results": {"remarks": ["1 of the 6 melts showed Bragg peaks at first, and ended amorphous only when cooled again, faster.", "HSE06's highest filled and lowest empty levels at Γ, which may be a defect's, lie 5.10, 5.63, 5.57, 5.49 eV apart in the cells. It puts the six levels on each side of the gap 1.12 eV further apart, on average, than r²SCAN does.", "Tauc's line is fitted to the cells' mean r²SCAN spectrum of independent electrons, raised by that much, where α is 30,000 to 200,000 cm⁻¹. α first reaches 10,000 cm⁻¹ at 5.75 eV and 100,000 cm⁻¹ at 6.40 eV.", "The cells' own indices are 2.094, 2.042, 2.057, 2.042, and those cells' mean density is 8.937 g/cm³."]}, "run_times": ["melt and quench on the learned potential PET-MAD-S 1.6 (with VASP's single points, to correct its pressure), 6 runs (99 to 101 atoms): 8,543 to 13,117 s each on 4 vCPUs (AMD EPYC).", "r²SCAN+rVV10 relaxation in VASP, 6 runs (99 to 101 atoms): 1,050 to 4,929 s each on 16 vCPUs (AMD EPYC, Intel Xeon).", "r²SCAN response to a field in VASP, 4 runs (99 to 101 atoms): 1,021 to 2,320 s each on 16 vCPUs (AMD EPYC, Intel Xeon).", "r²SCAN+rVV10 force constants in VASP, 4 runs (99 to 101 atoms): 557 to 1,309 s each on 16 vCPUs (AMD EPYC, Intel Xeon).", "r²SCAN+rVV10 elastic constants in VASP, 6 runs (99 to 101 atoms): 871 to 2,194 s each on 16 vCPUs (AMD EPYC, Intel Xeon).", "HSE06 levels in VASP, 4 runs (99 to 101 atoms): 398 to 574 s each on 16 vCPUs (AMD EPYC, Intel Xeon).", "r²SCAN optical spectrum in VASP, 4 runs (99 to 101 atoms): 892 to 1,612 s each on 16 vCPUs (AMD EPYC, Intel Xeon)."]}